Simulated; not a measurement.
{"formula": "Tb3SiBr3", "space_group": "I4_132", "property": "electric field gradients and quadrupole couplings", "method": {"name": "r²SCAN+rVV10", "program": "our DFT code", "known_error": "In our tests on 74 crystals, 83 quadrupole couplings of various elements lay typically 10% from the measured ones, and within 25% four times in five, though small ones can be far off."}, "notes": ["The gradients are for atoms at rest. Vzz is the tensor's principal value of largest size. A coupling is the size of eQVzz/h, for the isotope's tabulated quadrupole moment Q (Stone, IAEA, INDC(NDS)-0833, 2021).", "In our tests on five metals of lanthanides with 4f in the core, each relaxed in both codes, our DFT code's and VASP's gradients at atoms other than the lanthanide and Pt differed by up to a quarter, and small ones and their asymmetries by more.", "Any hyperfine field from the 4f moments of Tb is left out.", "The remaining notes are on the crystal's structure and ground state.", "Tb is calculated as trivalent, with its 4f electrons held in the core, so their moment and levels are left out. Its PAW file is pslibrary's, regenerated with an added f projector that was set by agreement with VASP."], "caution": "Some of these results are doubtful; see the notes after them.", "values": {"sites": {"Tb": {"Vzz_1e21_V_per_m2": null}, "Si": {"Vzz_1e21_V_per_m2": -0.08, "asymmetry": 0.0}, "Br": {"Vzz_1e21_V_per_m2": 6.27, "asymmetry": 0.07, "Vzz_axis": "towards a neighbouring Tb", "isotope": "79Br", "quadrupole_coupling_size_MHz": 46.8, "highest_NQR_line_MHz": 23.4}}}, "structure": {"cell": {"a": 11.494}, "sites": [["Tb", "24g", 0.125, 0.1142, 0.3642], ["Si", "8a", 0.125, 0.125, 0.125], ["Br", "24h", 0.125, 0.3827, 0.8673]], "relaxed_in": "r²SCAN+rVV10", "starting_structure": "a measured one from the Crystallography Open Database"}, "ground_state": {"method": "r²SCAN+rVV10", "program": "our DFT code", "energy_above_hull_meV_per_atom": 0, "magnetic_order_without_4f_moments": "none"}, "notes_on_the_results": {"notes": ["In 10²¹ V/m², Vzz comes out as +11.5 (asymmetry 0.56) at Tb. That isn't given as a value, since the 4f electrons are frozen as a round shell, which leaves out their own gradient.", "Among the atoms of Br, Vzz lies along 12 different directions.", "By Löwdin's projections, Br's p orbital along the axis of Vzz holds 1.74 electrons, and the two across it 1.80 each on average. These counts move charge from anions to cations, so they compare only between sites with like neighbours, and to about 0.03 electron. In our tests an imbalance of under 0.2 electron followed the gradient poorly.", "At Si, a coarser mesh of k-points may change the gradient by up to a quarter, or by 0.04 × 10²¹ V/m² where it is small."]}, "run_times": {"this_property": ["Our DFT code, r²SCAN+rVV10 single point with electric field gradients, 2 runs (28 atoms): 21 s (5×5×5 k-mesh) and 28 s (6×6×6 k-mesh) on 16 vCPUs (AMD EPYC).", "Our DFT code, r²SCAN+rVV10 single point (28 atoms, 5×5×5 k-mesh): 28 s on 16 vCPUs (AMD EPYC).", "Together these used 21 vCPU-minutes."]}}